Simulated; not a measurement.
{"formula": "Y5Sn3", "space_group": "P6_3/mcm", "property": "relaxed structure and ground state", "method": {"name": "PBEsol", "program": "dft", "in_general": "The crystal is relaxed with density functional theory in a plane-wave PAW code, using PBEsol, a GGA functional, with spin. DFT starts from a learned potential's guess (PET-MAD or PET-OMat) where that lies near the starting structure, and from the starting structure too where the guess goes far. A few collinear magnetic orders are tried wherever a moment survives, and the relaxation keeps the starting symmetry unless such an order lowers it. All this is at 0 K, for perfectly ordered crystals, without zero-point energy, spin–orbit coupling, a Hubbard U or long-range dispersion forces."}, "structure": {"cell": {"a": 8.866, "c": 6.479}, "sites": [["Y", "4d", "1/3", "2/3", 0], ["Y", "6g", 0.2393, 0, 0.25], ["Sn", "6g", 0.6048, 0, 0.25]], "relaxed_in": "PBEsol", "starting_structure": "a measured one from the Crystallography Open Database", "before_relaxation": {"space_group": "P6_3/mcm", "cell": {"a": 8.902, "c": 6.536}, "sites": [["Y", "4d", "1/3", "2/3", 0], ["Y", "6g", 0.25, 0, 0.25], ["Sn", "6g", 0.61, 0, 0.25]]}}, "values": {"volume_Å3_per_atom": 27.57, "density_g_per_cm3": 6.03, "formation_energy_eV_per_atom": -0.825, "band_gap_eV": 0.0, "magnetic_order": "none"}, "measured": ["Measured at an unlisted temperature: a = 8.902 Å and c = 6.536 Å (Acta Chemica Scandinavica 18, 2394, 1964; COD 1527516). The relaxed volume is 1.7% smaller. In the measured cell, the relaxed fractional coordinates put every atom within 0.10 Å of its measured place."], "notes_on_the_results": {"notes": ["Relaxed Y₅Sn₃: space group P6_3/mcm, 16 atoms in the primitive cell, 27.57 Å³ per atom, 6.03 g/cm³", "Neighbours: Y1 has 6 Sn at 3.17 Å and 8 Y (2 at 3.24 and 6 at 3.81 Å). Y2 has 5 Sn (2 at 3.06, 1 at 3.24 and 2 at 3.52 Å) and 10 Y (2 at 3.68, 4 at 3.81 and 4 at 3.87 Å). Sn has 9 Y at 3.06 to 3.52 Å. The shortest Sn–Sn distance is 3.73 Å.", "Formation energy: −0.825 eV per atom, from hcp Y (space group P6_3/mmc) and white Sn (space group I4_1/amd; PBEsol puts this form 26 meV per atom lower than grey Sn).", "Magnetism: no moments. No lower state came from starting with parallel or opposed spins.", "Band gap (PBEsol): none, so it is a metal. The density of states at the Fermi level, averaged over about 0.1 eV, is 0.58 per eV per atom."]}, "run_times": {"this_calculation": ["PBEsol single point, 10 runs (16 atoms): from 9 s (96 k-points, light settings) to 29 s (96 k-points, spin-polarised, light settings) on 4 vCPUs (AMD EPYC), summing to 3.0 min.", "PBEsol single point, 2 runs (spin-polarised, light settings): 17 s (32 atoms, 48 k-points) and 17 s (16 atoms, 96 k-points) on 16 vCPUs (AMD EPYC).", "PBEsol relaxation (16 atoms, 150 k-points, 6 steps): 7 s on 16 vCPUs (AMD EPYC).", "PBEsol single point with band energies (16 atoms, 150 k-points, bands at 68 k-points): 10 s on 16 vCPUs (Intel Xeon).", "Together these used 26 vCPU-minutes."]}}